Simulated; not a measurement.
{"formula": "GdRh", "space_group": "Pm-3m", "property": "relaxed structure and ground state", "method": {"name": "PBE", "program": "VASP 6.6.1", "in_general": "The crystal is relaxed with density functional theory in VASP, a plane-wave PAW code, using PBE, a GGA functional, with spin. DFT starts from a learned potential's guess (PET-MAD or PET-OMat) where that lies near the starting structure, and from the starting structure too where the guess goes far. A few collinear magnetic orders are tried wherever a moment survives, and the relaxation keeps the starting symmetry unless such an order lowers it. All this is at 0 K, for perfectly ordered crystals, without zero-point energy, spin–orbit coupling, a Hubbard U or long-range dispersion forces. VASP gives the energies, forces and stresses, and our own optimiser moves the atoms and the cell, with the stress corrected for the finite cutoff."}, "caution": "Some of these results are doubtful; see the notes after them.", "structure": {"cell": {"a": 3.464}, "sites": [["Gd", "1a", 0, 0, 0], ["Rh", "1b", 0.5, 0.5, 0.5]], "relaxed_in": "PBE", "starting_structure": "a measured one from the Crystallography Open Database", "before_relaxation": {"space_group": "Pm-3m", "cell": {"a": 3.435}, "sites": [["Gd", "1a", 0, 0, 0], ["Rh", "1b", 0.5, 0.5, 0.5]]}}, "values": {"volume_Å3_per_atom": 20.79, "density_g_per_cm3": 10.39, "formation_energy_eV_per_atom": -0.761, "band_gap_eV": 0.0, "magnetic_order": "ferromagnetic", "net_spin_moment_μB_per_formula_unit": 7.01, "largest_atomic_spin_moment_μB": 6.96}, "measured": ["Measured at an unlisted temperature: a = 3.435 Å (Zeitschrift für Metallkunde 64, 197, 1973; COD 1523669). The relaxed volume is 2.5% larger."], "notes_on_the_results": {"notes": ["Relaxed GdRh: space group Pm-3m, 2 atoms in the primitive cell, 20.79 Å³ per atom, 10.39 g/cm³", "Neighbours: Gd has 8 Rh at 3.00 Å and 6 Gd at 3.46 Å. Rh has 8 Gd at 3.00 Å and 6 Rh at 3.46 Å.", "Formation energy: −0.761 eV per atom, from hcp Gd (space group P6_3/mmc, antiferromagnetic in PBE, unlike the real metal) and fcc Rh (space group Fm-3m).", "Magnetism: undecided, since the lowest states are too close to rank with confidence. One has opposed spins and no net moment, and the results here are for another, which is ferromagnetic, with a net moment of 7.01 μB per formula unit (μ₀M = 1.964 T). The moments within atomic spheres, whose radii are about 0.4 of each atom's shortest bond and so grow with it, are Gd 6.96, Rh −0.09 μB.", "This is the lowest state found from four collinear starts. On the structure relaxed from parallel spins, rougher runs with fewer k-points give the states these energies in meV per Gd, by the share of Gd–Gd pairs that are opposed: 2/3 at 3.47 Å, −2.9; 1/3 at 3.47 Å, −1.2; parallel, 0; all at 3.47 Å, +3.4. With each relaxed and with the full k-points, the best other state lies 0.1 meV per Gd higher.", "Band gap (PBE): none, so it is a metal. The density of states at the Fermi level, averaged over about 0.1 eV, is 0.57 per eV per atom. Its spin polarisation is 2%, in favour of the minority spin."]}, "run_times": {"this_calculation": ["VASP, PBE single point, 6 runs (spin-polarised, light settings): from 15 s (2 atoms, 1,024 k-points) to 52 s (4 atoms, 512 k-points) on 16 vCPUs, summing to 3.0 min.", "The learned potential PET-OMat, finite-difference Hessian to precondition DFT's relaxation, 3 runs: from 11 s to 12 s (both of those: 2 atoms) on 4 vCPUs (AMD EPYC), summing to 34 s.", "VASP, PBE relaxation, 3 runs (spin-polarised): from 36 s (2 atoms, 1,024 k-points, 2 steps) to 4.6 min (4 atoms, 1,458 k-points, 3 steps) on 16 vCPUs, summing to 5.8 min.", "VASP, PBE single point with band energies (2 atoms, 2,916 k-points, bands at 118 k-points, spin-polarised): 44 s on 16 vCPUs (AMD EPYC).", "Together these used 2.6 vCPU-hours."]}}